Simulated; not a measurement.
{"formula": "Sc6HfAl", "space_group": "P4/mmm", "property": "a calculation that gave no result", "of": {"calculation": "magnetocrystalline anisotropy", "settings": {"functional": "r2SCAN", "self-consistent": false}}, "method": {"name": "magnetocrystalline anisotropy, for the crystal as relaxed in r²SCAN", "program": "dft"}, "caution": "The crystal's structure or ground state is in some doubt; see the notes after the results.", "structure": {"cell": {"a": 6.374, "c": 4.555}, "sites": [["Sc", "2e", 0, 0.5, 0.5], ["Sc", "4j", 0.247, 0.247, 0], ["Hf", "1b", 0, 0, 0.5], ["Al", "1d", 0.5, 0.5, 0.5]], "relaxed_in": "r²SCAN", "starting_structure": "a calculated one from the Alexandria database"}, "ground_state": {"method": "r²SCAN", "program": "dft", "energy_above_hull_meV_per_atom": 112, "magnetic_order": "antiferromagnetic", "kind_of_order_is_decided_in_this_method": false}, "notes_on_the_results": {"notes": ["The anisotropy is not settled, since the spins' response to spin–orbit coupling could not be solved.", "The remaining notes are on the crystal's structure and ground state.", "The magnetic order is undecided, since the lowest states are too close to rank with confidence. DFT often gives a metal weak moments that the real one lacks, so this one's may not be real.", "In its magnetic order, a distortion strains the crystal by up to 0.3%, which is averaged out in the structure that is given."]}, "run_times": {"this_calculation": ["r²SCAN single point with force-theorem magnetic anisotropy, stopped by an error (16 atoms, 96 k-points, spin-polarised): 49 s on 16 vCPUs (AMD EPYC)."]}}